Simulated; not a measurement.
{"material": "amorphous Sc₀.₉Mg₀.₁O₁.₄₅ on monolayer MoTe₂", "family": "amorphous insulators on monolayer channels", "design": {"channel": "MoTe2", "host": "Sc", "guest": "Mg", "share": 0.1, "nitrogen": 0}, "what": "one periodic stack of amorphous Sc₀.₉Mg₀.₁O₁.₄₅ and monolayer MoTe₂, with two interfaces", "formula": "Mg6Mo12Sc54H8O91Te24", "method": "A stack is periodic, with one perfect trigonal prismatic sheet of 12 formula units between the two faces of a film of the insulator. The film was melted and quenched alone by the learned potential PET-MAD, with every mass set to 25 u, and four hydrogens on each face, which extra anions balance (two H₂O in an oxide). Restraints kept it within 21 Å, the anions apart, and each hydrogen on an anion near its face. That potential, with D3's dispersion, laid the sheet on the film and set the stack's height. Then r²SCAN+rVV10 relaxed its atoms for up to about eight steps at Γ, and r²SCAN at one other k-point lined up the sheet and the film's middle by the potentials at their atoms. The insulator's edges are medians over 6 cells of the glass alone, which PET-MAD quenched and r²SCAN relaxed. They are from PBE0 with 1/ε∞ of exact exchange, in one snapshot of PET-MAD's zero-point and 300 K vibrations. The sheet is cut from the 2H crystal, as r²SCAN+rVV10 relaxes that. Its edges are the free sheet's in HSE06, each moved as spin–orbit coupling moves r²SCAN's. The code is our DFT code, but for the crystal, the spin–orbit shifts and the glass's ε∞, which are VASP's.", "check_against_measurements": {"summary": "This method failed its check, against 20 barriers for holes by photoemission on MoS₂ and WS₂ of one or more layers. A change of insulator was 1.31 eV off (root mean square), where 0.5 was allowed and predicting no change gives 1.28. The values were 1.0 eV off, and the worst, one each of TiO₂ and ZnO, 2.5 eV. Three changes of channel on silica were 0.95 eV off, against 0.57. Six conduction edges by internal photoemission were from 0.4 eV too low to 1.4 eV too high. These figures are from before hydrogen was tethered to the anions in the melt. The channel's gap, which the barrier for electrons subtracts, is unchecked, as are the density, the permittivity and the bonds.", "properties": {}}, "caveats": ["The barriers rest on the dipoles of the film's faces, which the potential and the assumed amount of hydrogen set, and the standard errors leave that out. The potential feels no long-range field, and nothing keeps a film unpolarised. So a stack's barriers are for the film's middle, between faces whose own can differ by 2 eV. An insulator that is grown on a sheet may meet it quite differently, and its screening of the sheet's gap isn't included.", "A stack has a gap if r²SCAN gives it over 0.3 eV at its one k-point. The others are averaged in, and the mean is unsound if they are the majority.", "By our own rule, a cell is partly crystallised if its cations' strongest Bragg peak is over half a perfect crystal's. Glassy ones have 0.15 to 0.4 of it, and some lie between.", "The hybrid's gaps of these glasses can miss those of real films by about 2 eV either way. Silica's is 9.9 eV against a measured 8.9 (Afanas'ev and Stesmans, 2000).", "The quick quench leaves defects in some films, such as molecules of water, or silicon with under four anions."], "this_stack": {"electron_barrier_ev": 2.341, "hole_barrier_ev": 2.249, "r2scan_gap_at_one_k_point_ev": 1.474}, "mean_of_all_stacks": {"electron_barrier_ev": 2.63, "hole_barrier_ev": 1.961, "percent_with_a_gap": 100.0}, "partly_crystallised": false, "strongest_bragg_peak_of_the_cations": 0.314, "closest_pair_across_without_hydrogen": {"atoms": "Te–O", "angstrom": 2.99}, "hydrogens_on_no_anion": 0, "oxygens_with_two_or_more_hydrogens": 0, "quench_ps": 14.7, "structure_from_learned_potential": {"lattice_angstrom": [[12.271, 0.0, 0.0], [-6.135, 10.627, 0.0], [0.0, 0.0, 23.069]], "sites_fractional": [["Mo", 0.1542, 0.6556, 0.0799], ["Te", 0.8229, 0.3238, 0.9984], ["Te", 0.8225, 0.3238, 0.155], ["Mo", 0.3232, 0.9943, 0.0785], ["Te", 0.9901, 0.6577, 0.0012], ["Te", 0.9851, 0.6544, 0.1557], ["Mo", 0.1568, 0.1597, 0.0763], ["Te", 0.8245, 0.8233, 0.0024], ["Te", 0.8247, 0.8273, 0.1573], ["Mo", 0.3219, 0.4901, 0.0793], ["Te", 0.9882, 0.1575, 0.9985], ["Te", 0.9908, 0.1582, 0.155], ["Mo", 0.491, 0.8259, 0.0794], ["Te", 0.1564, 0.4915, 0.001], ["Te", 0.1548, 0.4889, 0.1571], ["Mo", 0.4896, 0.3246, 0.0771], ["Te", 0.1562, 0.9909, 0.9999], ["Te", 0.1573, 0.9959, 0.1553], ["Mo", 0.6574, 0.6583, 0.0801], ["Te", 0.324, 0.3265, 0.9989], ["Te", 0.323, 0.3231, 0.1555], ["Mo", 0.8233, 0.9921, 0.078], ["Te", 0.4902, 0.6578, 0.0033], ["Te", 0.4896, 0.6584, 0.1573], ["Mo", 0.656, 0.1576, 0.0768], ["Te", 0.3202, 0.8243, 0.0035], ["Te", 0.3246, 0.8265, 0.1554], ["Mo", 0.8212, 0.4893, 0.0772], ["Te", 0.4888, 0.1573, 0.9986], ["Te", 0.491, 0.1595, 0.1552], ["Mo", 0.9913, 0.8255, 0.0793], ["Te", 0.6559, 0.4927, 0.0001], ["Te", 0.6559, 0.4893, 0.156], ["Mo", 0.9892, 0.3239, 0.0776], ["Te", 0.6549, 0.9896, 1.0], ["Te", 0.6579, 0.993, 0.156], ["Sc", 0.742, 0.3099, 0.5494], ["O", 0.1096, 0.2595, 0.4162], ["O", 0.7559, 0.1994, 0.4817], ["O", 0.0605, 0.4894, 0.6542], ["O", 0.5061, 0.6442, 0.6151], ["O", 0.3537, 0.3842, 0.4413], ["O", 0.0449, 0.0265, 0.8537], ["Sc", 0.1138, 0.9307, 0.5476], ["O", 0.8698, 0.286, 0.596], ["Sc", 0.8826, 0.3925, 0.6747], ["O", 0.2596, 0.7587, 0.6776], ["Sc", 0.6106, 0.441, 0.6379], ["O", 0.8464, 0.2316, 0.719], ["O", 0.5349, 0.8172, 0.6908], ["Sc", 0.7124, 0.9319, 0.7252], ["O", 0.646, 0.1321, 0.2799], ["O", 0.6129, 0.2066, 0.7706], ["Sc", 0.4848, 0.6311, 0.7097], ["O", 0.5596, 0.0263, 0.6541], ["Sc", 0.4056, 0.2243, 0.3331], ["Sc", 0.8415, 0.1118, 0.5979], ["Sc", 0.5384, 0.3979, 0.7726], ["Sc", 0.9047, 0.5575, 0.7951], ["Sc", 0.2773, 0.7019, 0.3556], ["O", 0.5666, 0.8208, 0.4359], ["O", 0.9727, 0.2326, 0.294], ["Sc", 0.7557, 0.6761, 0.7486], ["Sc", 0.6663, 0.0059, 0.4592], ["O", 0.4913, 0.3015, 0.6947], ["Sc", 0.5716, 0.1888, 0.6817], ["O", 0.8996, 0.0087, 0.7502], ["O", 0.1596, 0.8324, 0.4851], ["O", 0.5743, 0.6588, 0.3572], ["Mg", 0.953, 0.9672, 0.672], ["O", 0.4122, 0.9115, 0.7969], ["O", 0.4686, 0.9665, 0.48], ["O", 0.0616, 0.9883, 0.4622], ["Sc", 0.6544, 0.717, 0.4339], ["O", 0.3028, 0.5157, 0.6732], ["Sc", 0.9563, 0.4813, 0.3793], ["O", 0.264, 0.2208, 0.6424], ["Sc", 0.4736, 0.0086, 0.3243], ["O", 0.3147, 0.325, 0.3099], ["O", 0.3921, 0.0537, 0.713], ["Sc", 0.517, 0.3658, 0.4556], ["O", 0.8609, 0.7683, 0.6753], ["O", 0.4104, 0.462, 0.7665], ["Mg", 0.5886, 0.8252, 0.3388], ["Sc", 0.773, 0.2098, 0.7968], ["Sc", 0.9406, 0.2386, 0.4506], ["O", 0.4934, 0.1473, 0.3857], ["Sc", 0.4224, 0.8936, 0.7101], ["O", 0.9052, 0.4922, 0.5384], ["O", 0.714, 0.5229, 0.7997], ["O", 0.9146, 0.7543, 0.5142], ["O", 0.0683, 0.7856, 0.6099], ["O", 0.2071, 0.3424, 0.8627], ["O", 0.686, 0.0045, 0.7993], ["O", 0.0011, 0.8266, 0.3467], ["O", 0.4382, 0.8265, 0.3153], ["O", 0.9686, 0.9508, 0.5812], ["O", 0.2514, 0.0498, 0.799], ["Mg", 0.7837, 0.1187, 0.3226], ["O", 0.6847, 0.3687, 0.4723], ["Sc", 0.4317, 0.0905, 0.8004], ["O", 0.0024, 0.1604, 0.6525], ["Sc", 0.0798, 0.9064, 0.8105], ["Sc", 0.8304, 0.7628, 0.5883], ["O", 0.4178, 0.8093, 0.5744], ["O", 0.3894, 0.1857, 0.4827], ["O", 0.9453, 0.6117, 0.4328], ["O", 0.0922, 0.9383, 0.7117], ["O", 0.5033, 0.6344, 0.8666], ["Sc", 0.1279, 0.2226, 0.5868], ["O", 0.7213, 0.8774, 0.879], ["Sc", 0.2393, 0.4708, 0.4509], ["Sc", 0.2324, 0.7918, 0.5979], ["O", 0.1361, 0.8237, 0.2596], ["O", 0.1079, 0.6527, 0.7733], ["Sc", 0.3302, 0.5161, 0.8303], ["O", 0.307, 0.9862, 0.5789], ["Sc", 0.2568, 0.7345, 0.8302], ["O", 0.1815, 0.2087, 0.7511], ["O", 0.4011, 0.5991, 0.5078], ["O", 0.6536, 0.7623, 0.7662], ["Sc", 0.5523, 0.8186, 0.8292], ["O", 0.3629, 0.0748, 0.2833], ["O", 0.9347, 0.742, 0.7843], ["Sc", 0.3108, 0.5718, 0.5893], ["Sc", 0.4134, 0.7713, 0.4863], ["O", 0.5484, 0.1942, 0.5774], ["Mg", 0.0016, 0.6857, 0.3027], ["O", 0.835, 0.8252, 0.4223], ["O", 0.6678, 0.0004, 0.5522], ["O", 0.6375, 0.0546, 0.3811], ["Sc", 0.9993, 0.8041, 0.4335], ["Sc", 0.092, 0.6329, 0.4861], ["O", 0.2955, 0.5356, 0.3708], ["O", 0.6301, 0.5587, 0.4694], ["Sc", 0.3479, 0.014, 0.4392], ["Sc", 0.8053, 0.5608, 0.4997], ["Sc", 0.9022, 0.9392, 0.3507], ["O", 0.8505, 0.521, 0.3199], ["O", 0.0678, 0.061, 0.313], ["Sc", 0.2512, 0.099, 0.7097], ["O", 0.1998, 0.562, 0.864], ["Sc", 0.9006, 0.9624, 0.4947], ["O", 0.7634, 0.9437, 0.3148], ["Mg", 0.2932, 0.3583, 0.7029], ["O", 0.1813, 0.6243, 0.5572], ["O", 0.4816, 0.3922, 0.5676], ["O", 0.118, 0.4017, 0.7622], ["Sc", 0.5526, 0.5769, 0.5454], ["Sc", 0.183, 0.9672, 0.3193], ["Sc", 0.5991, 0.8382, 0.6034], ["O", 0.4268, 0.2615, 0.8281], ["O", 0.8536, 0.2919, 0.3772], ["Sc", 0.3771, 0.1969, 0.572], ["O", 0.3674, 0.6703, 0.775], ["Sc", 0.2184, 0.1832, 0.4535], ["O", 0.4208, 0.797, 0.8884], ["O", 0.2886, 0.8974, 0.3694], ["O", 0.2589, 0.1066, 0.3854], ["O", 0.256, 0.6778, 0.4426], ["O", 0.1791, 0.398, 0.5577], ["O", 0.0975, 0.6047, 0.3318], ["Mg", 0.0341, 0.4406, 0.5708], ["Sc", 0.0083, 0.2123, 0.7372], ["O", 0.8897, 0.5512, 0.7105], ["O", 0.533, 0.3886, 0.3697], ["O", 0.7718, 0.9409, 0.643], ["Sc", 0.0131, 0.7443, 0.6935], ["O", 0.7191, 0.5746, 0.5776], ["Sc", 0.0579, 0.389, 0.8439], ["Sc", 0.4271, 0.4808, 0.3597], ["O", 0.715, 0.3554, 0.6417], ["O", 0.9334, 0.1965, 0.8265], ["Sc", 0.1834, 0.5711, 0.7176], ["O", 0.1984, 0.1378, 0.5395], ["O", 0.1544, 0.8193, 0.8652], ["O", 0.0499, 0.444, 0.4552], ["O", 0.8917, 0.3939, 0.825], ["O", 0.8475, 0.0475, 0.4307], ["O", 0.9596, 0.1493, 0.5297], ["Sc", 0.2336, 0.2034, 0.8336], ["O", 0.6084, 0.5554, 0.6992], ["Sc", 0.8802, 0.0173, 0.8367], ["Sc", 0.1311, 0.238, 0.328], ["O", 0.6981, 0.783, 0.5371], ["Sc", 0.6794, 0.2342, 0.4101], ["Sc", 0.4993, 0.0144, 0.5684], ["H", 0.7673, 0.5078, 0.3261], ["H", 0.2047, 0.8215, 0.2407], ["H", 0.6527, 0.1742, 0.2439], ["H", 0.9769, 0.3126, 0.2893], ["H", 0.567, 0.611, 0.8627], ["H", 0.1786, 0.8574, 0.9031], ["H", 0.4109, 0.7337, 0.9161], ["H", 0.7211, 0.8151, 0.9045]]}, "structure_after_r2scan": {"lattice_angstrom": [[12.271, 0.0, 0.0], [-6.135, 10.627, 0.0], [0.0, 0.0, 23.069]], "sites_fractional": [["Mo", 0.0645, 0.5692, 0.0733], ["Te", 0.7457, 0.2509, 0.0007], ["Te", 0.746, 0.252, 0.1435], ["Mo", 0.2447, 0.9297, 0.0735], ["Te", 0.9127, 0.5847, 0.992], ["Te", 0.9128, 0.5835, 0.1546], ["Mo", 0.0655, 0.0718, 0.0729], ["Te", 0.7438, 0.7469, 0.0046], ["Te", 0.7449, 0.748, 0.1477], ["Mo", 0.2441, 0.4274, 0.0741], ["Te", 0.9109, 0.0827, 0.9931], ["Te", 0.9136, 0.0842, 0.1557], ["Mo", 0.4264, 0.7491, 0.074], ["Te", 0.0778, 0.4148, 0.993], ["Te", 0.0779, 0.4162, 0.1544], ["Mo", 0.4265, 0.2494, 0.0732], ["Te", 0.0766, 0.9165, 0.9933], ["Te", 0.078, 0.92, 0.1538], ["Mo", 0.5635, 0.5669, 0.0751], ["Te", 0.2462, 0.2485, 0.0008], ["Te", 0.2459, 0.2486, 0.1461], ["Mo", 0.7474, 0.9297, 0.0755], ["Te", 0.4096, 0.5796, 0.9944], ["Te", 0.4102, 0.5816, 0.1556], ["Mo", 0.5658, 0.07, 0.0731], ["Te", 0.2448, 0.7491, 0.0023], ["Te", 0.2464, 0.7491, 0.1445], ["Mo", 0.7455, 0.4322, 0.0729], ["Te", 0.412, 0.0818, 0.992], ["Te", 0.4125, 0.082, 0.1537], ["Mo", 0.9255, 0.7492, 0.0743], ["Te", 0.5781, 0.4171, 0.9921], ["Te", 0.5786, 0.4142, 0.1553], ["Mo", 0.9253, 0.2493, 0.0737], ["Te", 0.5839, 0.9182, 0.9951], ["Te", 0.5793, 0.9172, 0.1553], ["Sc", 0.7598, 0.3277, 0.5509], ["O", 0.1278, 0.2764, 0.417], ["O", 0.775, 0.2159, 0.4837], ["O", 0.0745, 0.5121, 0.6553], ["O", 0.5249, 0.6608, 0.6164], ["O", 0.3722, 0.4009, 0.4412], ["O", 0.0646, 0.0498, 0.8537], ["Sc", 0.1328, 0.9481, 0.5489], ["O", 0.888, 0.3047, 0.5978], ["Sc", 0.8984, 0.4093, 0.6775], ["O", 0.276, 0.7772, 0.6776], ["Sc", 0.6311, 0.4615, 0.6402], ["O", 0.8589, 0.2434, 0.7197], ["O", 0.5513, 0.8358, 0.6909], ["Sc", 0.7269, 0.9554, 0.7263], ["O", 0.6601, 0.1396, 0.28], ["O", 0.6299, 0.2233, 0.7713], ["Sc", 0.5011, 0.6508, 0.7104], ["O", 0.5804, 0.0453, 0.6559], ["Sc", 0.4239, 0.2393, 0.3351], ["Sc", 0.8587, 0.1306, 0.6002], ["Sc", 0.5543, 0.4198, 0.7737], ["Sc", 0.9149, 0.5745, 0.7978], ["Sc", 0.2958, 0.7163, 0.3555], ["O", 0.5876, 0.8375, 0.4379], ["O", 0.9898, 0.2489, 0.2929], ["Sc", 0.7734, 0.6991, 0.7508], ["Sc", 0.6846, 0.0224, 0.4606], ["O", 0.511, 0.3222, 0.6961], ["Sc", 0.5898, 0.2071, 0.6829], ["O", 0.9143, 0.0253, 0.7518], ["O", 0.1791, 0.8492, 0.4864], ["O", 0.5924, 0.6748, 0.3576], ["Mg", 0.9679, 0.982, 0.6742], ["O", 0.4266, 0.9312, 0.7966], ["O", 0.4885, 0.983, 0.4814], ["O", 0.0775, 0.0044, 0.4641], ["Sc", 0.6719, 0.7312, 0.4341], ["O", 0.3187, 0.534, 0.6729], ["Sc", 0.975, 0.4948, 0.3798], ["O", 0.2813, 0.2384, 0.6432], ["Sc", 0.4913, 0.023, 0.3263], ["O", 0.3328, 0.3386, 0.311], ["O", 0.4094, 0.0735, 0.7125], ["Sc", 0.5347, 0.383, 0.4571], ["O", 0.8798, 0.7852, 0.6778], ["O", 0.4256, 0.482, 0.7667], ["Mg", 0.6089, 0.842, 0.3396], ["Sc", 0.7894, 0.2277, 0.7985], ["Sc", 0.9595, 0.2543, 0.4528], ["O", 0.512, 0.1633, 0.3873], ["Sc", 0.4381, 0.912, 0.7104], ["O", 0.9245, 0.5088, 0.5381], ["O", 0.7289, 0.5455, 0.803], ["O", 0.9352, 0.7705, 0.5154], ["O", 0.0839, 0.8019, 0.6119], ["O", 0.2249, 0.3639, 0.8614], ["O", 0.7035, 0.0233, 0.803], ["O", 0.0209, 0.8455, 0.349], ["O", 0.4577, 0.8419, 0.3168], ["O", 0.9879, 0.9673, 0.5833], ["O", 0.2685, 0.0698, 0.7993], ["Mg", 0.8017, 0.1369, 0.3236], ["O", 0.7027, 0.3848, 0.4736], ["Sc", 0.4479, 0.1099, 0.8003], ["O", 0.0196, 0.178, 0.6536], ["Sc", 0.0966, 0.9266, 0.8108], ["Sc", 0.8548, 0.7764, 0.591], ["O", 0.4362, 0.8251, 0.5753], ["O", 0.4073, 0.2029, 0.484], ["O", 0.965, 0.6284, 0.4329], ["O", 0.1092, 0.954, 0.7141], ["O", 0.5238, 0.6555, 0.8666], ["Sc", 0.1441, 0.2382, 0.5875], ["O", 0.7436, 0.8935, 0.8807], ["Sc", 0.2586, 0.4869, 0.4507], ["Sc", 0.2479, 0.8074, 0.5979], ["O", 0.151, 0.8351, 0.2612], ["O", 0.1213, 0.6756, 0.7706], ["Sc", 0.3474, 0.5374, 0.8309], ["O", 0.3251, 0.0022, 0.5797], ["Sc", 0.2715, 0.7538, 0.8289], ["O", 0.197, 0.2272, 0.7515], ["O", 0.4218, 0.6153, 0.5081], ["O", 0.6687, 0.7847, 0.7672], ["Sc", 0.5762, 0.8389, 0.8333], ["O", 0.3803, 0.0905, 0.2856], ["O", 0.9509, 0.7602, 0.7867], ["Sc", 0.3301, 0.5889, 0.5889], ["Sc", 0.4329, 0.7876, 0.4871], ["O", 0.5657, 0.2098, 0.5786], ["Mg", 0.0168, 0.7014, 0.3065], ["O", 0.8529, 0.8395, 0.4248], ["O", 0.6866, 0.0169, 0.5535], ["O", 0.6557, 0.071, 0.3829], ["Sc", 0.0182, 0.8209, 0.4352], ["Sc", 0.1117, 0.6482, 0.4854], ["O", 0.3121, 0.5491, 0.3701], ["O", 0.6491, 0.5749, 0.4707], ["Sc", 0.366, 0.0298, 0.4406], ["Sc", 0.8244, 0.5771, 0.4995], ["Sc", 0.9223, 0.9638, 0.3568], ["O", 0.8675, 0.5343, 0.321], ["O", 0.0886, 0.0815, 0.3173], ["Sc", 0.2665, 0.116, 0.7107], ["O", 0.2137, 0.5808, 0.8632], ["Sc", 0.9154, 0.9749, 0.4983], ["O", 0.7838, 0.9628, 0.3183], ["Mg", 0.3089, 0.3764, 0.7034], ["O", 0.2, 0.6404, 0.5571], ["O", 0.5018, 0.41, 0.5687], ["O", 0.1299, 0.4189, 0.7613], ["Sc", 0.5742, 0.5953, 0.5471], ["Sc", 0.2005, 0.9828, 0.3207], ["Sc", 0.6193, 0.8549, 0.6042], ["O", 0.4424, 0.2807, 0.8276], ["O", 0.8702, 0.305, 0.3792], ["Sc", 0.3959, 0.2151, 0.5731], ["O", 0.3782, 0.6856, 0.7735], ["Sc", 0.2348, 0.1975, 0.4541], ["O", 0.4285, 0.8079, 0.8868], ["O", 0.3074, 0.9121, 0.3711], ["O", 0.278, 0.1188, 0.3878], ["O", 0.2764, 0.6931, 0.4428], ["O", 0.1953, 0.4144, 0.558], ["O", 0.1153, 0.6204, 0.333], ["Mg", 0.0516, 0.46, 0.5732], ["Sc", 0.0243, 0.2287, 0.7384], ["O", 0.8989, 0.5654, 0.7131], ["O", 0.5521, 0.4053, 0.3711], ["O", 0.7894, 0.9603, 0.6453], ["Sc", 0.0339, 0.7576, 0.6972], ["O", 0.7395, 0.5903, 0.5784], ["Sc", 0.0742, 0.4073, 0.8439], ["Sc", 0.4455, 0.4957, 0.3592], ["O", 0.7326, 0.3725, 0.6423], ["O", 0.9506, 0.2157, 0.8272], ["Sc", 0.2005, 0.59, 0.7179], ["O", 0.2168, 0.1548, 0.5403], ["O", 0.1743, 0.8414, 0.8642], ["O", 0.0692, 0.4612, 0.4543], ["O", 0.9074, 0.4122, 0.825], ["O", 0.8681, 0.0633, 0.4319], ["O", 0.9755, 0.1637, 0.5316], ["Sc", 0.2493, 0.2218, 0.8344], ["O", 0.627, 0.5761, 0.7014], ["Sc", 0.8979, 0.0369, 0.8383], ["Sc", 0.1496, 0.2587, 0.3283], ["O", 0.7216, 0.801, 0.5401], ["Sc", 0.6971, 0.2499, 0.4126], ["Sc", 0.5168, 0.03, 0.5699], ["H", 0.782, 0.5161, 0.3263], ["H", 0.216, 0.8261, 0.2422], ["H", 0.6685, 0.1829, 0.244], ["H", 0.9944, 0.3257, 0.2797], ["H", 0.5875, 0.6317, 0.8631], ["H", 0.2121, 0.8878, 0.8993], ["H", 0.4085, 0.7405, 0.914], ["H", 0.7431, 0.8308, 0.9064]]}, "definitions": "The barrier for holes is the channel's valence edge less the insulator's, and that for electrons is the insulator's conduction edge less the channel's. By our own rule, the glass's valence edge passes over one filled level for every 20 anions, which in oxides usually puts it 0.2 to 0.7 eV under the highest, and with nitrogen can put it further. Its conduction edge passes over up to as many empty levels that are spread over fewer than ten atoms.", "run_times": ["r²SCAN and HSE06 on the channel in our DFT code, 2 runs (3 to 12 atoms): 17 to 235 s each on 16 vCPUs (AMD EPYC, Intel Xeon).", "melt, quench and vibrations of the glass with PET-MAD, 6 runs (108 atoms): 917 to 2,908 s each on 4 vCPUs (AMD EPYC, Intel Xeon).", "r²SCAN relaxation of the glass in our DFT code, 6 runs (108 atoms): 104 to 347 s each on 16 vCPUs (AMD EPYC, Intel Xeon).", "levels of the glass in our DFT code, once with HSE06 and twice with dielectric-dependent PBE0, 6 runs (108 atoms): 238 to 462 s each on 16 vCPUs (AMD EPYC).", "melt and quench of the film with PET-MAD, 16 runs (159 atoms): 1,037 to 3,453 s each on 4 vCPUs (AMD EPYC, Intel Xeon).", "relaxation of the sheet on the film with PET-MAD and D3, 16 runs (195 atoms): 449 to 844 s each on 4 vCPUs (AMD EPYC).", "r²SCAN+rVV10 relaxation of the stack in our DFT code, 15 runs (195 atoms): 122 to 194 s each on 16 vCPUs (AMD EPYC).", "r²SCAN+rVV10 relaxation of the stack in our DFT code, with no result as it stopped with an error, 2 runs: 103 to 145 s each on 16 vCPUs (AMD EPYC)."]}